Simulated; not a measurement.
{"formula": "In2S3", "space_group": "Cm", "property": "Raman spectrum", "method": {"name": "harmonic modes at Γ, from force constants by displacements in r²SCAN+rVV10, and Born charges and Raman tensors by perturbation theory in r²SCAN, with Placzek's formula for a powder's areas at 532 nm and 300 K, off resonance", "program": "The DFT code, with our own scripts for the modes, their symmetries and their areas", "known_error": "In our tests on 40 insulators, half of 110 measured Raman lines were met within 1.4%, and nine in ten within 7%; the line of largest area was the one that is measured strongest in 8 of 10 crystals (whose spectra we took from memory), and no efficiency was set against a measured one."}, "notes": ["Strongest means of largest area. Widths aren't calculated, and a narrow line may stand taller.", "Only a few kinds of bond are examined in naming a mode's motion, so it may also stretch others.", "Stability away from Γ wasn't calculated.", "The remaining notes are on the crystal's structure and ground state.", "The gap in r²SCAN+rVV10 is typically 20 to 30% too narrow, by our tests."], "caution": "Some of these results are doubtful; see the notes after them.", "values": {"lines_allowed_by_symmetry": 12, "strongest_line_cm-1": 148, "strongest_line_percent_of_area": 35, "strongest_line_efficiency_1e-9_per_cm_per_sr": 3600, "total_efficiency_1e-9_per_cm_per_sr": 10000, "lines": [{"frequency_cm-1": 34, "symmetry": "A″", "area_percent_of_strongest": null, "kinetic_energy_and_motion": "In 57%, S 43%"}, {"frequency_cm-1": 42, "symmetry": "A′", "area_percent_of_strongest": null, "kinetic_energy_and_motion": "In 80%, S 20%"}, {"frequency_cm-1": 62, "symmetry": "A″", "area_percent_of_strongest": 16, "kinetic_energy_and_motion": "S 69%, In 31%"}, {"frequency_cm-1": 87, "symmetry": "A′", "area_percent_of_strongest": 21, "kinetic_energy_and_motion": "S 53%, In 47%"}, {"frequency_cm-1": 148, "symmetry": "A′", "area_percent_of_strongest": 100, "kinetic_energy_and_motion": "S 60%, In 40%"}, {"frequency_cm-1": 238, "symmetry": "A″", "area_percent_of_strongest": "<1", "kinetic_energy_and_motion": "S 75%, In 25%; stretches In–S"}, {"frequency_cm-1": 252, "symmetry": "A′", "area_percent_of_strongest": 1, "kinetic_energy_and_motion": "S 78%, In 22%; stretches In–S"}, {"frequency_cm-1": 264, "symmetry": "A″", "area_percent_of_strongest": 2, "kinetic_energy_and_motion": "S 83%, In 17%; stretches In–S"}, {"frequency_cm-1": 268, "symmetry": "A′", "area_percent_of_strongest": 2, "kinetic_energy_and_motion": "S 70%, In 30%; stretches In–S"}, {"frequency_cm-1": 278, "symmetry": "A′", "area_percent_of_strongest": 6, "kinetic_energy_and_motion": "S 83%, In 17%; stretches In–S"}, {"frequency_cm-1": 296, "symmetry": "A′", "area_percent_of_strongest": 52, "kinetic_energy_and_motion": "S 89%"}, {"frequency_cm-1": 298, "symmetry": "A′", "area_percent_of_strongest": 85, "kinetic_energy_and_motion": "S 86%"}], "optical_modes_by_where_symmetry_allows_them": {"Raman and infrared": "8A′ + 4A″"}, "mean_electronic_permittivity": 6.85}, "measured": ["Measured on In2S3 (I41/amd): electronic permittivity 6.5.", "Measured on In2S3 (β, I41/amd): electronic permittivity 6.5 (300 K, n-type)."], "structure": {"cell": {"a": 6.677, "b": 3.782, "c": 9.303, "beta": 104.37}, "sites": [["In", "2a", 0, 0, 0], ["In", "2a", 0.182, 0, 0.5982], ["S", "2a", 0.3723, 0, 0.1347], ["S", "2a", 0.5312, 0, 0.799], ["S", "2a", 0.8062, 0, 0.4641]], "relaxed_in": "r²SCAN+rVV10", "starting_structure": "a calculated one from the Alexandria database"}, "ground_state": {"method": "r²SCAN+rVV10", "program": "dft", "energy_above_hull_meV_per_atom": 27, "magnetic_order": "none"}, "notes_on_the_results": {"notes": ["Its lines under 50 cm⁻¹ aren't counted among the strongest, in the shares or in the efficiencies. They lie close to the laser's own line, and their areas go nearly as the inverse square of an unsure frequency. As calculated, and in percent of the strongest line above 50 cm⁻¹, those areas are 27 at 34 and 10 at 42 cm⁻¹.", "The line at 298 cm⁻¹ is 85% as strong as the strongest, so a small error could make them change places.", "In the vibration at 148 cm⁻¹, with the largest move of an atom taken as 0.1 Å, the first-order changes of length include −0.01 to +0.09 Å for In–S (2.49 to 2.70 Å long, and changing most at 2.60).", "For the three strongest lines above 50 cm⁻¹, the sites with at least 15% of the kinetic energy are: S2 (46%), In1 (23%) and In2 (16%) in the A′ line at 148 cm⁻¹; S1 (51%) and S2 (30%) in the A′ line at 298 cm⁻¹; S3 (52%) and S2 (35%) in the A′ line at 296 cm⁻¹. An element's sites are numbered in the structure's order.", "With a least direct gap of only 1.78 eV in r²SCAN+rVV10, the Raman strengths are rough, and in our test a gap of 1.2 eV gave ZnO the wrong strongest line. They grow fast as a gap narrows, so any error in the gap shows in them, and a laser of 2.33 eV that is near the real gap, or above it, gives other strengths, by resonance.", "Polar modes are given at their transverse frequencies, with only the Raman area that is scattered within about 15 cm⁻¹ of those. Their longitudinal and oblique waves scatter at other frequencies, up to 331 cm⁻¹, and are left out of the lines, the total and the shares.", "The remaining notes are on the crystal's structure and ground state.", "In a separate calculation of its elastic constants at 0 K, a strain lowered the structure's energy, so it came out mechanically unstable. These values are for it undistorted.", "The crystal lies 27 meV per atom above another structure of this formula, a measured one (COD 4000813) in space group I4_1/amd."]}, "run_times": {"this_property": ["r²SCAN+rVV10 finite-difference Γ-point phonons with their ground state (5 atoms, 144 k-points): 26 s on 16 vCPUs (AMD EPYC).", "r²SCAN DFPT permittivity and Born charges with their ground state (5 atoms, 144 k-points, further k-points of its own for the field's response): 18 s on 16 vCPUs (AMD EPYC).", "r²SCAN DFPT Raman tensors and χ⁽²⁾ with their ground state (5 atoms, 108 k-points, 605-point k-mesh for the density and further k-points of its own for the field's response): 2.7 min on 16 vCPUs (Intel Xeon).", "Together these used 55 vCPU-minutes."]}}